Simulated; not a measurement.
{"film": "amorphous In–Ga–Zn oxide (In:Ga:Zn = 3:2:1)", "defect": "one added H", "method": "Plane-wave PAW DFT in VASP 6.6.1, with the potentials In_d, Ga_d_GW, Zn, O and H, at 450 eV, in a periodic amorphous cell of about 72 metal atoms, made self-consistent at the one k-point (¼, ¼, ¼). Each run begins with a rough one in PBEsol, which in a charged cell gives a BRMIX warning, as it starts from neutral atoms. Every run is a single point at a structure that r²SCAN relaxed in our DFT code, in a cell that a learned potential had quenched. A defect's structure is a minimum from a search about one site. It needn't be the lowest there, nor its charge the stable one. The cell has one defect for about 100 O, and a uniform background cancels any charge. Its O are matched to the perfect film's by the least movement, which also names any vacant site, and a distance from the defect is from the nearest of that site and its H. r²SCAN and LAK are meta-GGAs, and HSE06 is a screened hybrid. A quadrupole coupling, as NMR sees it, is C_Q = eQV_zz/h, where V_zz is the largest principal value in size of the electric field gradient at the nucleus, with the atoms at rest and no spin. η is that tensor's asymmetry, from 0 to 1, and near 1 the sign of C_Q means little. Q is 2.85783 for ²H, −25.58 for ¹⁷O, 772 for ¹¹⁵In, 107 for ⁷¹Ga and 122 for ⁶⁷Zn, in mb (Pyykkö, Mol. Phys. 116, 1328, 2018), the last good to 8%. The cores are frozen, so their polarisation is left out. The atoms described are any H, any hydroxyl's O, the nearest metal to any H on metal and, where electrons are trapped, the nearby metal or pair of metals whose spheres gain most s electrons in r²SCAN. Beside an H, those must also match the metals that hold the electrons in our DFT code. If that leaves no O or no metal, the most changed one is added, which is that within 4 Å whose 1s level the defect moves most, up or down. In, Ga and Zn count as bonded to O within 2.65, 2.35 and 2.5 Å, and to H within 2.45, 2.2 and 2.25, and H to O within 1.3.", "film's_making": "The film is modelled by 8 cubic, periodic and stoichiometric cells of 174 atoms, with no surface and no hydrogen of their own. A learned potential cooled each from a melt, at 10 K/ps from 1,900 to 700 K, at no pressure. r²SCAN relaxed the cells to zero pressure, though a cube keeps a shear stress of about 1 GPa, and aged them: it put a vacancy (neutral, and +2) or a proton at each O, or a hydride beside each metal atom, relaxed, undid that and relaxed again, and kept any form that was over 0.04 eV lower with no O–O or metal–metal bond. A wider search can still find lower ones. A sputtered or ALD film isn't made so, and its structure may differ.", "known_errors": "Against PySCF's r²SCAN with all electrons in 11 small molecules, the gradients at In, Ga and Zn were on average 10 to 12% too small with the usual potentials, and 2 to 4% with semicore ones, which free the next s and p shells. With either they were about 4% too small at O, and 3% too large at H. In four cells of amorphous InGaZnO₄, semicore potentials raised In's by 10%, Ga's by 9% and Zn's by 4%. No value here is corrected for that. In five defects' cells with the usual potentials, a cutoff of 600 eV or four k-points moved an element's in r²SCAN by under 1% on average. No larger cell was tried, and no second code has repeated a film.", "lab_check": "Against seven measured couplings of Zn, Ga and O in crystalline oxides and hydroxides, r²SCAN's median miss was 20%, which misses our bar of 15%, LAK's 20% and HSE06's 18%. r²SCAN's were 20 to 26% too small at three Ga, 43% at the one Zn, and up to 17% too large at three O. With semicore potentials, which we tried afterwards, its median miss was 18%. We found none at In or H, or in a film.", "series": "Quadrupole couplings: added H atoms in amorphous In–Ga–Zn oxide (In:Ga:Zn = 3:2:1)", "cell": {"name": "cell 6, site 108", "atoms_with_no_defect": "In36 Ga24 Zn12 O102", "side_Å": 13.09, "film's_density_g/cm³": 6.15}, "charge": "+1", "hydrogen_is": "a hydroxyl", "atoms_within_4_Å_of_the_defect_or_described_below,_by_their_numbers_in_this_cell,_xyz_in_Å": "H 174: 0.00 0.00 0.00; O 153: -0.13 -0.53 0.84; O 169: -0.38 1.09 -1.22; In 24: -1.10 0.96 2.05; Zn 68: -0.97 -2.34 0.25; O 152: -0.58 -2.10 -1.65; Zn 61: 2.54 -0.83 -0.80; In 0: -0.79 -0.26 -2.73; O 171: 2.66 -0.02 1.16; In 9: 1.46 -1.74 2.00; Ga 58: 2.22 1.82 1.36; O 140: 0.72 2.04 2.39; Ga 49: -1.09 2.80 -1.20; O 165: 2.04 -2.53 -0.05; O 108: 1.91 2.85 -0.16; O 93: -1.41 3.11 0.61; O 101: -2.81 -1.97 0.75; O 114: 3.03 0.70 -1.75; O 82: -1.60 -0.96 3.06; In 17: 1.78 2.27 -2.27; O 126: -2.95 -0.07 -2.33; In 25: -3.77 -0.19 0.11; O 124: -3.19 1.12 1.69; O 158: -0.03 -3.54 1.59; O 149: 2.24 -1.86 -2.68; O 138: 0.89 0.86 -3.76", "nuclei": [{"nucleus": "²H of atom 174", "is": "a hydroxyl's H", "neighbours_(and_how_many_O_each_metal_has)": "nearest O at 0.999 and 1.68 Å; its O has Zn at 2.08 Å (4 O), In at 2.15 Å (6 O), In at 2.32 Å (6 O)", "C_Q_MHz": {"r²SCAN": 0.2, "LAK": 0.199, "HSE06": 0.201}, "η": {"r²SCAN": 0.07, "LAK": 0.07, "HSE06": 0.06}}, {"nucleus": "¹⁷O of atom 153", "is": "a hydroxyl's O", "neighbours_(and_how_many_O_each_metal_has)": "Zn at 2.08 Å (4 O), In at 2.15 Å (6 O), In at 2.32 Å (6 O); H at 0.999 Å", "from_the_defect_Å": 1.0, "in_the_perfect_film": "Zn at 1.98 Å (4 O), In at 2.11 Å (6 O), In at 2.12 Å (5 O), Zn at 2.21 Å (5 O)", "moved_from_there_Å": 0.52, "in_the_perfect_film_in_r²SCAN": {"C_Q_MHz": -1.85, "η": 0.6}, "C_Q_MHz": {"r²SCAN": 4.5, "LAK": -4.69, "HSE06": 4.62}, "η": {"r²SCAN": 0.96, "LAK": 0.92, "HSE06": 0.93}}, {"nucleus": "⁶⁷Zn of atom 61", "is": "the most changed metal within 4 Å", "neighbours": "O at 1.88, 1.92, 2.12 and 2.16 Å; nearest metal Ga at 3.04 Å", "from_the_defect_Å": 2.79, "in_the_perfect_film": "O at 1.93, 1.97, 2.11, 2.21 and 2.37 Å; nearest metal In at 2.97 Å", "moved_from_there_Å": 0.48, "in_the_perfect_film_in_r²SCAN": {"C_Q_MHz": 30.7, "η": 0.88}, "C_Q_MHz": {"r²SCAN": 53.7, "LAK": 54.7, "HSE06": 53.7}, "η": {"r²SCAN": 0.62, "LAK": 0.62, "HSE06": 0.68}}], "other_atoms_within_4_Å": {"columns": "the atom (and its neighbours), its distance from the defect in Å, C_Q in MHz in the perfect film in r²SCAN, the same here in r²SCAN, LAK and HSE06, and η here in r²SCAN", "rows": ["O 169 (InGa, was In2Ga) 1.68 4.12 -3.62 -3.39 -3.81 0.91", "In 24 (6 O, was 5 O) 2.52 -170 176 175 183 0.88", "Zn 68 (4 O) 2.55 14.2 17.3 17.9 17.8 0.53", "O 152 (In2GaZn) 2.73 2.48 2.61 2.48 2.71 0.79", "In 0 (5 O) 2.85 -145 -325 -323 -345 0.61", "O 171 (In2GaZn) 2.90 2.51 -2.13 -2.04 -2.18 0.83", "In 9 (6 O) 3.03 -287 209 207 220 0.47", "Ga 58 (4 O) 3.17 18.7 16.3 16.2 16.7 0.48", "O 140 (In2Ga) 3.23 5.15 4.64 4.32 4.87 0.40", "Ga 49 (4 O) 3.24 -12.5 13.1 13.2 13.7 0.86", "O 165 (In2Zn2, was In2GaZn2) 3.25 2.74 -1.17 -1.18 -1.12 0.85", "O 108 (InGa2) 3.44 5.50 5.46 5.06 5.70 0.54", "O 93 (In2GaZn, was InGaZn) 3.47 3.79 3.10 2.87 3.27 0.74", "O 101 (In2GaZn) 3.52 1.79 1.57 1.53 1.61 0.74", "O 114 (InGaZn) 3.57 6.15 5.76 5.47 5.93 0.12", "O 82 (In2Ga) 3.58 5.23 4.98 4.61 5.23 0.72", "In 17 (5 O) 3.67 -187 -230 -229 -242 0.79", "O 126 (In2Ga2) 3.76 3.39 2.80 2.62 2.89 0.87", "In 25 (6 O) 3.78 178 161 159 171 0.82", "O 124 (In3Zn) 3.78 3.32 2.81 2.64 2.98 0.32", "O 158 (InGaZn2) 3.88 -3.08 -3.52 -3.34 -3.68 0.33", "O 149 (Ga2Zn2) 3.96 3.90 3.14 3.05 3.26 0.48", "O 138 (In3Zn) 3.96 -2.14 -1.48 -1.38 -1.56 0.31"]}, "run_times": ["r²SCAN ground state, with core levels and field gradients, in VASP, 2 runs (174 to 175 atoms): 574 to 827 s each on 16 vCPUs (AMD EPYC, Intel Xeon).", "LAK ground state, with core levels and field gradients, in VASP (175 atoms): 812 s on 16 vCPUs (AMD EPYC).", "HSE06 ground state, with core levels and field gradients, in VASP (175 atoms): 5,031 s on 16 vCPUs (AMD EPYC)."]}